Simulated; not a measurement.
{"formula": "CuInSiTe4", "space_group": "I-4", "property": "Raman spectrum", "method": {"name": "harmonic modes at Γ, from force constants by displacements in r²SCAN+rVV10, and Born charges and Raman tensors by perturbation theory in r²SCAN, with Placzek's formula for a powder's areas at 532 nm and 300 K, off resonance", "program": "The DFT code, with our own scripts for the modes, their symmetries and their areas", "known_error": "In our tests on 40 insulators, half of 110 measured Raman lines were met within 1.4%, and nine in ten within 7%; the line of largest area was the one that is measured strongest in 8 of 10 crystals (whose spectra we took from memory), and no efficiency was set against a measured one."}, "notes": ["Strongest means of largest area. Widths aren't calculated, and a narrow line may stand taller.", "Only a few kinds of bond are examined in naming a mode's motion, so it may also stretch others.", "The values leave out spin–orbit coupling.", "The remaining notes are on the crystal's structure and ground state.", "r²SCAN+rVV10 puts Cu's and Ag's filled d levels too high, so such a compound's gap is typically 0.6 to 1.1 eV too narrow, and can close.", "With spin–orbit coupling a gap in r²SCAN+rVV10 is usually too narrow, so it needn't be nearer the real one than the gap without."], "caution": "Some of these results are doubtful; see the notes after them.", "structure": {"cell": {"a": 6.192, "c": 11.266}, "sites": [["Cu", "2a", 0, 0, 0], ["In", "2b", 0, 0, 0.5], ["Si", "2c", 0, 0.5, 0.25], ["Te", "8g", 0.2335, 0.2324, 0.1383]], "relaxed_in": "r²SCAN+rVV10", "starting_structure": "a calculated one, made by putting other elements into a structure from the Materials Project or the Crystallography Open Database and relaxing it with the learned potential PET-OMat"}, "values": {"lines_allowed_by_symmetry": 13, "strongest_line_cm-1": 130, "strongest_line_percent_of_area": 35, "strongest_line_efficiency_1e-9_per_cm_per_sr": 12000, "total_efficiency_1e-9_per_cm_per_sr": 35000, "lines": [{"frequency_cm-1": 54, "symmetry": "E", "area_percent_of_strongest": 60, "kinetic_energy_and_motion": "Te 73%, In 16%"}, {"frequency_cm-1": 70, "symmetry": "B", "area_percent_of_strongest": 13, "kinetic_energy_and_motion": "Te 43%, In 37%, Cu 21%"}, {"frequency_cm-1": 77, "symmetry": "E", "area_percent_of_strongest": 6, "kinetic_energy_and_motion": "Te 62%, Cu 17%"}, {"frequency_cm-1": 104, "symmetry": "A", "area_percent_of_strongest": 51, "kinetic_energy_and_motion": "Te 100%"}, {"frequency_cm-1": 107, "symmetry": "B", "area_percent_of_strongest": 4, "kinetic_energy_and_motion": "Te 92%"}, {"frequency_cm-1": 130, "symmetry": "A", "area_percent_of_strongest": 100, "kinetic_energy_and_motion": "Te 100%"}, {"frequency_cm-1": 149, "symmetry": "A", "area_percent_of_strongest": 18, "kinetic_energy_and_motion": "Te 100%"}, {"frequency_cm-1": 153, "symmetry": "E", "area_percent_of_strongest": 9, "kinetic_energy_and_motion": "Cu 54%, Te 33%; stretches Cu–Te"}, {"frequency_cm-1": 161, "symmetry": "B", "area_percent_of_strongest": 3, "kinetic_energy_and_motion": "Cu 49%, In 26%, Te 24%; stretches Cu–Te"}, {"frequency_cm-1": 171, "symmetry": "E", "area_percent_of_strongest": 4, "kinetic_energy_and_motion": "Te 50%, In 41%"}, {"frequency_cm-1": 181, "symmetry": "B", "area_percent_of_strongest": 15, "kinetic_energy_and_motion": "Te 60%, Cu 20%, In 20%; stretches Cu–Te"}, {"frequency_cm-1": 308, "symmetry": "B", "area_percent_of_strongest": "<1", "kinetic_energy_and_motion": "Si 89%; stretches Si–Te"}, {"frequency_cm-1": 352, "symmetry": "E", "area_percent_of_strongest": 3, "kinetic_energy_and_motion": "Si 89%; stretches Si–Te"}], "optical_modes_by_where_symmetry_allows_them": {"Raman": "3A", "Raman and infrared": "5B + 5E"}, "mean_electronic_permittivity": 9.78}, "ground_state": {"method": "r²SCAN+rVV10", "program": "dft", "energy_above_hull_meV_per_atom": 18, "magnetic_order": "none"}, "notes_on_the_results": {"notes": ["In the vibration at 130 cm⁻¹, with the largest move of an atom taken as 0.1 Å, the first-order changes of length include +0.07 Å for Cu–Te (2.57 Å long) and −0.09 Å for In–Te (2.81 Å long).", "With a least direct gap of only 1.39 eV in r²SCAN+rVV10, the Raman strengths are rough, and in our test a gap of 1.2 eV gave ZnO the wrong strongest line. They grow fast as a gap narrows, so any error in the gap shows in them, and a laser of 2.33 eV that is near the real gap, or above it, gives other strengths, by resonance.", "Polar modes are given at their transverse frequencies, with only the Raman area that is scattered within about 15 cm⁻¹ of those. Their longitudinal and oblique waves scatter at other frequencies, up to 360 cm⁻¹, and are left out of the lines, the total and the shares.", "A separate calculation of its harmonic spectrum, by frozen waves, found no imaginary mode at its own wavevectors."]}, "run_times": {"this_property": ["r²SCAN+rVV10 finite-difference Γ-point phonons with their ground state (7 atoms, 5×5×5 k-mesh): 53 s on 16 vCPUs (AMD EPYC).", "r²SCAN DFPT permittivity and Born charges with their ground state (7 atoms, 5×5×5 k-mesh, further k-points of its own for the field's response): 79 s on 4 vCPUs (Intel Xeon 6975P-C).", "r²SCAN DFPT Raman tensors and χ⁽²⁾ with their ground state (7 atoms, 4×4×4 k-mesh, 9×9×9 k-mesh for the density and further k-points of its own for the field's response): 7.4 min on 16 vCPUs (AMD EPYC).", "Together these used 2.3 vCPU-hours."]}}